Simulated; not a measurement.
{"material": "monolayer ZrSe₃ on In(101)", "family": "contacts to monolayer semiconductors", "design": {"channel": "ZrSe3", "contact": "In", "face": null}, "system": "monolayer ZrSe₃ on In(101)", "channel": "ZrSe₃", "contact": "In", "contact_structure": "body-centred tetragonal", "contact_face": "(101)", "method": "One unstrained sheet on a slab of the contact, relaxed in r²SCAN+rVV10 by our DFT code, with 0.1 eV of Gaussian smearing, from a structure that the learned potential PET-MAD had chosen and relaxed. The free sheet's HSE06 band edges, with spin–orbit shifts from r²SCAN in VASP, are placed by the electrostatic potential at the sheet's innermost atoms. The values are the cells' weighted mean.", "check_against_measurements": {"summary": "Against published spectra of 18 monolayers on clean conductors (such as those of Bruix et al.), hole barriers were 0.20 eV off (root mean square, and 0.64 at worst), and the change from one channel to another 0.13 eV off, while three monolayer transistors' electron barriers (Xing et al. and Liu et al.) were 0.16 to 0.63 eV under the calculated ones. The change from one contact to another is much less sure: in those spectra it was 0.23 eV off, no better than predicting no change (0.20), and in devices, mostly of thicker flakes that were calculated as one sheet, it was 0.34 eV off against 0.42, a gain that rests on one laboratory's series, with only 5 of 14 large calculated changes measured at half their size or more. One more measured contact gave no result, as its relaxation didn't settle. A later comparison, with one spectrum each of MoSSe, WSSe, PtTe₂, phosphorene, arsenene and PbI₂ (such as that of Sakano et al.), was worse: their hole barriers were 0.38 eV off (0.73 for phosphorene), and a change of channel 0.41 eV, against 0.73 for predicting none. Beyond those, only the dichalcogenides of Mo and W, PtSe₂, InSe and GaSe were compared. The other properties, the metallic compounds and most of the other contacts weren't.", "properties": {"electron barrier": {"bar": "missed, with an error of 0.23 eV in a change of contact in spectra, against 0.20 for predicting no change, though it met the bar in devices and, over all the spectra, for a change of channel", "least_change_taken_as_resolved": "0.45 eV"}, "hole barrier": {"bar": "missed, with an error of 0.23 eV in a change of contact in spectra, against 0.20 for predicting no change, though it met the bar in devices and, over all the spectra, for a change of channel", "least_change_taken_as_resolved": "0.45 eV"}}, "failed": {"a barrier's change between two contacts, against spectra": "an error in a change of 0.23 eV, against a bar of 0.40 and 0.20 for predicting no change, though it beat that against devices"}}, "limits": "This is an ideal, clean and static contact to an undoped sheet, unlike a metal that is evaporated straight onto one. The free sheet's edges are moved rigidly, which leaves out the contact's screening of the gap and the mixing of their states. Barriers read from transistors can be far lower. Only pure Fe, Co and Ni have spin, and no charge density wave is looked for, though a contact's free top layer can relax into one. The sheet can shift one thin slab's work function by up to about 0.3 eV.", "caution": "Some of these results are doubtful; see the notes after them.", "definitions": "The electron barrier is the sheet's conduction edge less the Fermi level, and the hole barrier the Fermi level less its valence edge. The spacing is between the two facing planes of atoms. The work of separation parts the two without letting either relax.", "free_sheet": {"structure": "ZrSe₃ type", "lattice_A": [3.761, 5.448], "ionisation_energy_eV": 5.752, "electron_affinity_eV": 4.528}, "values": {"electron_barrier_eV": 0.36, "hole_barrier_eV": 0.864, "work_function_of_slab_underside_eV": 3.938, "vacuum_level_change_on_adding_sheet_eV": 1.016, "rigid_work_of_separation_J_per_m2": 1.02, "spacing_between_outer_planes_A": 2.93}, "cells": [{"contact_thickness": "4 planes", "contact_strains": [0.0289, -0.0229], "area_A2": 143.44, "weight": 0.5, "values": {"electron_barrier_eV": 0.356, "hole_barrier_eV": 0.868, "work_function_of_slab_underside_eV": 3.954, "vacuum_level_change_on_adding_sheet_eV": 1.001, "rigid_work_of_separation_J_per_m2": 1.036, "spacing_between_outer_planes_A": 2.939}, "largest_force_eV_per_A": 0.009, "structure_from_learned_potential": {"cell_A": [[-7.522, 5.448, 0.0], [-11.283, -10.897, 0.0], [0.0, 0.0, 31.361]], "symbols": ["Zr", "Zr", "Se", "Se", "Se", "Se", "Se", "Se", "Zr", "Zr", "Se", "Se", "Se", "Se", "Se", "Se", "Zr", "Zr", "Se", "Se", "Se", "Se", "Se", "Se", "Zr", "Zr", "Se", "Se", "Se", "Se", "Se", "Se", "Zr", "Zr", "Se", "Se", "Se", "Se", "Se", "Se", "Zr", "Zr", "Se", "Se", "Se", "Se", "Se", "Se", "Zr", "Zr", "Se", "Se", "Se", "Se", "Se", "Se", "In", "In", "In", "In", "In", "In", "In", "In", "In", "In", "In", "In", "In", "In", "In", "In", "In", "In", "In", "In", "In", "In", "In", "In", "In", "In", "In", "In", "In", "In", "In", "In", "In", "In", "In", "In", "In", "In", "In", "In", "In", "In", "In", "In", "In", "In", "In", "In", "In", "In", "In", "In", "In", "In", "In", "In", "In", "In", "In", "In"], "positions_A": [[-16.157, -6.217, 22.703], [-14.262, -3.497, 19.639], [-16.201, -4.899, 18.181], [-14.274, -5.04, 24.329], [-16.113, -2.011, 18.14], [-14.261, -1.966, 24.319], [-16.139, -3.485, 21.64], [-14.246, -0.777, 20.733], [-12.392, -6.22, 22.699], [-10.519, -3.557, 19.657], [-12.407, -4.938, 18.084], [-10.515, -5.055, 24.336], [-12.361, -2.083, 18.177], [-10.497, -1.967, 24.319], [-12.393, -3.501, 21.644], [-10.49, -0.772, 20.737], [-12.375, -0.773, 22.714], [-10.506, 1.935, 19.754], [-12.344, 0.657, 18.102], [-10.5, 0.386, 24.361], [-12.412, 3.196, 18.147], [-10.513, 3.498, 24.341], [-12.404, 1.948, 21.696], [-10.515, 4.676, 20.731], [-8.619, -6.222, 22.703], [-6.765, -3.553, 19.707], [-8.609, -4.929, 18.116], [-6.749, -5.061, 24.35], [-8.631, -2.177, 18.191], [-6.747, -1.955, 24.333], [-8.647, -3.506, 21.668], [-6.735, -0.77, 20.733], [-8.615, -0.768, 22.715], [-6.728, 1.98, 19.748], [-8.572, 0.697, 18.145], [-6.732, 0.398, 24.359], [-8.659, 3.178, 18.115], [-6.744, 3.505, 24.338], [-8.62, 1.952, 21.714], [-6.762, 4.682, 20.737], [-4.863, -0.772, 22.715], [-2.972, 2.022, 19.684], [-4.835, 0.727, 18.123], [-2.98, 0.403, 24.349], [-4.908, 3.253, 18.083], [-2.984, 3.504, 24.325], [-4.835, 1.961, 21.689], [-2.998, 4.693, 20.717], [-1.111, -0.776, 22.714], [0.78, 2.02, 19.659], [-1.11, 0.619, 18.214], [0.772, 0.41, 24.332], [-1.102, 3.419, 18.1], [0.782, 3.489, 24.313], [-1.089, 1.965, 21.66], [0.777, 4.683, 20.726], [-0.978, 0.538, 15.426], [-4.01, 0.814, 15.148], [-2.081, -2.28, 15.099], [-7.539, 0.576, 15.322], [-5.353, -1.966, 15.292], [-6.461, -4.869, 15.059], [-10.777, 0.275, 15.179], [-8.577, -2.3, 15.414], [-8.133, -7.419, 15.272], [-12.173, -2.395, 15.395], [-10.032, -4.881, 15.118], [-9.22, -10.182, 15.436], [-13.698, -4.981, 15.142], [-11.728, -7.418, 15.173], [-17.33, -7.655, 15.108], [-12.534, -9.618, 12.34], [-4.51, 2.369, 12.34], [-3.507, -0.9, 12.34], [-7.77, 3.458, 12.34], [-6.767, 0.189, 12.34], [-5.764, -3.08, 12.34], [-10.027, 1.279, 12.34], [-9.024, -1.99, 12.34], [-8.021, -5.259, 12.34], [-12.283, -0.9, 12.34], [-11.28, -4.169, 12.34], [-10.277, -7.438, 12.34], [-14.54, -3.08, 12.34], [-13.537, -6.349, 12.34], [-16.796, -5.259, 12.34], [-13.785, -8.339, 9.699], [-5.761, 3.648, 9.699], [-4.758, 0.379, 9.699], [-1.499, -0.711, 9.699], [-8.018, 1.468, 9.699], [-7.015, -1.801, 9.699], [-3.755, -2.89, 9.699], [-10.274, -0.711, 9.699], [-9.272, -3.98, 9.699], [-6.012, -5.07, 9.699], [-12.531, -2.89, 9.699], [-11.528, -6.159, 9.699], [-8.268, -7.249, 9.699], [-14.788, -5.07, 9.699], [-10.525, -9.428, 9.699], [-15.036, -7.06, 7.0], [-7.012, 4.926, 7.0], [-6.009, 1.658, 7.0], [-2.749, 0.568, 7.0], [-9.268, 2.747, 7.0], [-8.266, -0.522, 7.0], [-5.006, -1.611, 7.0], [-11.525, 0.568, 7.0], [-10.522, -2.701, 7.0], [-7.263, -3.791, 7.0], [-13.782, -1.611, 7.0], [-12.779, -4.88, 7.0], [-9.519, -5.97, 7.0], [-16.038, -3.791, 7.0], [-11.776, -8.149, 7.0]]}, "structure_after_dft": {"cell_A": [[-7.522, 5.448, 0.0], [-11.283, -10.897, 0.0], [0.0, 0.0, 31.361]], "symbols": ["Zr", "Zr", "Se", "Se", "Se", "Se", "Se", "Se", "Zr", "Zr", "Se", "Se", "Se", "Se", "Se", "Se", "Zr", "Zr", "Se", "Se", "Se", "Se", "Se", "Se", "Zr", "Zr", "Se", "Se", "Se", "Se", "Se", "Se", "Zr", "Zr", "Se", "Se", "Se", "Se", "Se", "Se", "Zr", "Zr", "Se", "Se", "Se", "Se", "Se", "Se", "Zr", "Zr", "Se", "Se", "Se", "Se", "Se", "Se", "In", "In", "In", "In", "In", "In", "In", "In", "In", "In", "In", "In", "In", "In", "In", "In", "In", "In", "In", "In", "In", "In", "In", "In", "In", "In", "In", "In", "In", "In", "In", "In", "In", "In", "In", "In", "In", "In", "In", "In", "In", "In", "In", "In", "In", "In", "In", "In", "In", "In", "In", "In", "In", "In", "In", "In", "In", "In", "In", "In"], "positions_A": [[-16.157, -6.206, 22.677], [-14.266, -3.493, 19.628], [-16.196, -4.89, 18.18], [-14.272, -5.028, 24.299], [-16.13, -2.025, 18.143], [-14.264, -1.952, 24.301], [-16.141, -3.481, 21.647], [-14.253, -0.779, 20.712], [-12.393, -6.209, 22.674], [-10.52, -3.552, 19.65], [-12.4, -4.932, 18.108], [-10.508, -5.04, 24.3], [-12.367, -2.1, 18.166], [-10.5, -1.955, 24.303], [-12.396, -3.496, 21.649], [-10.497, -0.774, 20.714], [-12.376, -0.772, 22.681], [-10.504, 1.94, 19.749], [-12.354, 0.659, 18.124], [-10.5, 0.399, 24.315], [-12.401, 3.18, 18.153], [-10.508, 3.508, 24.317], [-12.402, 1.95, 21.701], [-10.514, 4.685, 20.713], [-8.621, -6.218, 22.676], [-6.761, -3.553, 19.705], [-8.611, -4.924, 18.132], [-6.743, -5.047, 24.307], [-8.627, -2.186, 18.201], [-6.745, -1.947, 24.311], [-8.646, -3.504, 21.672], [-6.734, -0.768, 20.711], [-8.617, -0.769, 22.678], [-6.726, 1.99, 19.735], [-8.588, 0.717, 18.148], [-6.742, 0.406, 24.315], [-8.646, 3.192, 18.131], [-6.747, 3.516, 24.314], [-8.618, 1.958, 21.712], [-6.758, 4.692, 20.718], [-4.863, -0.767, 22.683], [-2.977, 2.027, 19.684], [-4.846, 0.741, 18.136], [-2.984, 0.413, 24.314], [-4.89, 3.277, 18.104], [-2.986, 3.514, 24.301], [-4.843, 1.97, 21.696], [-2.997, 4.7, 20.702], [-1.111, -0.764, 22.681], [0.775, 2.018, 19.656], [-1.115, 0.638, 18.213], [0.772, 0.421, 24.305], [-1.11, 3.419, 18.126], [0.775, 3.503, 24.294], [-1.095, 1.974, 21.669], [0.776, 4.685, 20.71], [-1.077, 0.571, 15.412], [-4.074, 0.89, 15.143], [-2.006, -2.284, 15.032], [-7.488, 0.516, 15.298], [-5.244, -1.966, 15.225], [-6.528, -4.802, 15.092], [-10.805, 0.305, 15.171], [-8.637, -2.272, 15.404], [-8.144, -7.422, 15.202], [-12.229, -2.375, 15.321], [-10.063, -4.886, 15.126], [-9.31, -10.142, 15.423], [-13.774, -4.967, 15.097], [-11.768, -7.426, 15.128], [-17.436, -7.61, 15.052], [-12.534, -9.618, 12.344], [-4.51, 2.369, 12.344], [-3.507, -0.9, 12.344], [-7.77, 3.458, 12.344], [-6.767, 0.189, 12.344], [-5.764, -3.08, 12.344], [-10.027, 1.279, 12.344], [-9.024, -1.99, 12.344], [-8.021, -5.259, 12.344], [-12.283, -0.9, 12.344], [-11.28, -4.169, 12.344], [-10.277, -7.438, 12.344], [-14.54, -3.08, 12.344], [-13.537, -6.349, 12.344], [-16.796, -5.259, 12.344], [-13.785, -8.339, 9.714], [-5.761, 3.648, 9.714], [-4.758, 0.379, 9.714], [-1.499, -0.711, 9.714], [-8.018, 1.468, 9.714], [-7.015, -1.801, 9.714], [-3.755, -2.89, 9.714], [-10.274, -0.711, 9.714], [-9.272, -3.98, 9.714], [-6.012, -5.07, 9.714], [-12.531, -2.89, 9.714], [-11.528, -6.159, 9.714], [-8.268, -7.249, 9.714], [-14.788, -5.07, 9.714], [-10.525, -9.428, 9.714], [-15.036, -7.06, 7.056], [-7.012, 4.926, 7.056], [-6.009, 1.658, 7.056], [-2.749, 0.568, 7.056], [-9.268, 2.747, 7.056], [-8.266, -0.522, 7.056], [-5.006, -1.611, 7.056], [-11.525, 0.568, 7.056], [-10.522, -2.701, 7.056], [-7.263, -3.791, 7.056], [-13.782, -1.611, 7.056], [-12.779, -4.88, 7.056], [-9.519, -5.97, 7.056], [-16.038, -3.791, 7.056], [-11.776, -8.149, 7.056]]}}, {"contact_thickness": "5 planes", "contact_strains": [0.0289, -0.0229], "area_A2": 143.44, "weight": 0.5, "values": {"electron_barrier_eV": 0.363, "hole_barrier_eV": 0.861, "work_function_of_slab_underside_eV": 3.923, "vacuum_level_change_on_adding_sheet_eV": 1.03, "rigid_work_of_separation_J_per_m2": 1.004, "spacing_between_outer_planes_A": 2.921}, "largest_force_eV_per_A": 0.021, "structure_from_learned_potential": {"cell_A": [[-7.522, 5.448, 0.0], [-11.283, -10.897, 0.0], [0.0, 0.0, 34.08]], "symbols": ["Zr", "Zr", "Se", "Se", "Se", "Se", "Se", "Se", "Zr", "Zr", "Se", "Se", "Se", "Se", "Se", "Se", "Zr", "Zr", "Se", "Se", "Se", "Se", "Se", "Se", "Zr", "Zr", "Se", "Se", "Se", "Se", "Se", "Se", "Zr", "Zr", "Se", "Se", "Se", "Se", "Se", "Se", "Zr", "Zr", "Se", "Se", "Se", "Se", "Se", "Se", "Zr", "Zr", "Se", "Se", "Se", "Se", "Se", "Se", "In", "In", "In", "In", "In", "In", "In", "In", "In", "In", "In", "In", "In", "In", "In", "In", "In", "In", "In", "In", "In", "In", "In", "In", "In", "In", "In", "In", "In", "In", "In", "In", "In", "In", "In", "In", "In", "In", "In", "In", "In", "In", "In", "In", "In", "In", "In", "In", "In", "In", "In", "In", "In", "In", "In", "In", "In", "In", "In", "In", "In", "In", "In", "In", "In", "In", "In", "In", "In", "In", "In", "In", "In", "In", "In"], "positions_A": [[-16.244, -6.256, 25.415], [-14.352, -3.53, 22.343], [-16.294, -4.931, 20.886], [-14.359, -5.075, 27.037], [-16.205, -2.055, 20.836], [-14.351, -2.003, 27.019], [-16.227, -3.524, 24.347], [-14.338, -0.816, 23.435], [-12.48, -6.255, 25.406], [-10.605, -3.592, 22.364], [-12.499, -4.972, 20.793], [-10.604, -5.09, 27.045], [-12.443, -2.119, 20.876], [-10.592, -2.006, 27.023], [-12.481, -3.536, 24.348], [-10.574, -0.81, 23.446], [-12.466, -0.809, 25.416], [-10.597, 1.893, 22.467], [-12.429, 0.603, 20.815], [-10.599, 0.347, 27.072], [-12.496, 3.161, 20.863], [-10.605, 3.464, 27.057], [-12.497, 1.912, 24.406], [-10.604, 4.64, 23.45], [-8.711, -6.259, 25.408], [-6.852, -3.596, 22.411], [-8.701, -4.979, 20.824], [-6.842, -5.098, 27.051], [-8.711, -2.213, 20.898], [-6.838, -1.994, 27.048], [-8.733, -3.543, 24.375], [-6.825, -0.805, 23.45], [-8.705, -0.802, 25.431], [-6.82, 1.942, 22.468], [-8.657, 0.661, 20.859], [-6.823, 0.36, 27.08], [-8.752, 3.142, 20.835], [-6.832, 3.469, 27.054], [-8.714, 1.917, 24.432], [-6.85, 4.644, 23.451], [-4.953, -0.806, 25.432], [-3.062, 1.987, 22.404], [-4.926, 0.689, 20.843], [-3.067, 0.368, 27.068], [-5.0, 3.204, 20.793], [-3.066, 3.469, 27.033], [-4.924, 1.924, 24.407], [-3.089, 4.657, 23.426], [-1.199, -0.81, 25.431], [0.69, 1.986, 22.369], [-1.206, 0.587, 20.931], [0.691, 0.375, 27.048], [-1.196, 3.382, 20.813], [0.692, 3.453, 27.021], [-1.175, 1.93, 24.375], [0.688, 4.647, 23.432], [-1.143, 0.557, 18.147], [-4.159, 0.747, 17.851], [-2.096, -2.305, 17.813], [-7.599, 0.559, 18.038], [-5.354, -2.066, 18.017], [-6.52, -4.924, 17.797], [-10.838, 0.25, 17.868], [-8.568, -2.336, 18.121], [-8.127, -7.5, 17.962], [-12.158, -2.463, 18.098], [-10.032, -4.937, 17.859], [-9.385, -10.196, 18.162], [-13.818, -4.987, 17.87], [-11.804, -7.417, 17.868], [-17.37, -7.676, 17.815], [-12.534, -9.618, 15.047], [-4.51, 2.369, 15.047], [-3.507, -0.9, 15.047], [-7.77, 3.458, 15.047], [-6.767, 0.189, 15.047], [-5.764, -3.08, 15.047], [-10.027, 1.279, 15.047], [-9.024, -1.99, 15.047], [-8.021, -5.259, 15.047], [-12.283, -0.9, 15.047], [-11.28, -4.169, 15.047], [-10.277, -7.438, 15.047], [-14.54, -3.08, 15.047], [-13.537, -6.349, 15.047], [-16.796, -5.259, 15.047], [-13.785, -8.339, 12.368], [-5.761, 3.648, 12.368], [-4.758, 0.379, 12.368], [-1.499, -0.711, 12.368], [-8.018, 1.468, 12.368], [-7.015, -1.801, 12.368], [-3.755, -2.89, 12.368], [-10.274, -0.711, 12.368], [-9.272, -3.98, 12.368], [-6.012, -5.07, 12.368], [-12.531, -2.89, 12.368], [-11.528, -6.159, 12.368], [-8.268, -7.249, 12.368], [-14.788, -5.07, 12.368], [-10.525, -9.428, 12.368], [-15.036, -7.06, 9.715], [-7.012, 4.926, 9.715], [-6.009, 1.658, 9.715], [-2.749, 0.568, 9.715], [-9.268, 2.747, 9.715], [-8.266, -0.522, 9.715], [-5.006, -1.611, 9.715], [-11.525, 0.568, 9.715], [-10.522, -2.701, 9.715], [-7.263, -3.791, 9.715], [-13.782, -1.611, 9.715], [-12.779, -4.88, 9.715], [-9.519, -5.97, 9.715], [-16.038, -3.791, 9.715], [-11.776, -8.149, 9.715], [-16.286, -5.781, 7.0], [-12.024, -10.139, 7.0], [-7.26, 2.936, 7.0], [-4.0, 1.847, 7.0], [-2.997, -1.422, 7.0], [-9.516, 0.757, 7.0], [-6.257, -0.332, 7.0], [-5.254, -3.601, 7.0], [-11.773, -1.422, 7.0], [-8.513, -2.512, 7.0], [-7.51, -5.781, 7.0], [-14.03, -3.601, 7.0], [-10.77, -4.691, 7.0], [-9.767, -7.96, 7.0], [-13.027, -6.87, 7.0]]}, "structure_after_dft": {"cell_A": [[-7.522, 5.448, 0.0], [-11.283, -10.897, 0.0], [0.0, 0.0, 34.08]], "symbols": ["Zr", "Zr", "Se", "Se", "Se", "Se", "Se", "Se", "Zr", "Zr", "Se", "Se", "Se", "Se", "Se", "Se", "Zr", "Zr", "Se", "Se", "Se", "Se", "Se", "Se", "Zr", "Zr", "Se", "Se", "Se", "Se", "Se", "Se", "Zr", "Zr", "Se", "Se", "Se", "Se", "Se", "Se", "Zr", "Zr", "Se", "Se", "Se", "Se", "Se", "Se", "Zr", "Zr", "Se", "Se", "Se", "Se", "Se", "Se", "In", "In", "In", "In", "In", "In", "In", "In", "In", "In", "In", "In", "In", "In", "In", "In", "In", "In", "In", "In", "In", "In", "In", "In", "In", "In", "In", "In", "In", "In", "In", "In", "In", "In", "In", "In", "In", "In", "In", "In", "In", "In", "In", "In", "In", "In", "In", "In", "In", "In", "In", "In", "In", "In", "In", "In", "In", "In", "In", "In", "In", "In", "In", "In", "In", "In", "In", "In", "In", "In", "In", "In", "In", "In", "In"], "positions_A": [[-16.241, -6.243, 25.354], [-14.344, -3.531, 22.306], [-16.279, -4.935, 20.852], [-14.355, -5.063, 26.972], [-16.211, -2.062, 20.823], [-14.35, -1.989, 26.976], [-16.225, -3.518, 24.323], [-14.335, -0.815, 23.386], [-12.476, -6.246, 25.348], [-10.601, -3.586, 22.328], [-12.485, -4.964, 20.778], [-10.592, -5.076, 26.972], [-12.443, -2.143, 20.837], [-10.586, -1.99, 26.983], [-12.48, -3.533, 24.328], [-10.578, -0.81, 23.391], [-12.46, -0.808, 25.358], [-10.589, 1.907, 22.43], [-12.436, 0.623, 20.807], [-10.587, 0.362, 26.993], [-12.486, 3.146, 20.834], [-10.592, 3.475, 27.0], [-12.485, 1.914, 24.386], [-10.6, 4.649, 23.395], [-8.705, -6.254, 25.349], [-6.843, -3.587, 22.387], [-8.693, -4.951, 20.809], [-6.829, -5.084, 26.981], [-8.704, -2.229, 20.872], [-6.83, -1.982, 26.994], [-8.73, -3.54, 24.354], [-6.819, -0.803, 23.393], [-8.702, -0.805, 25.36], [-6.814, 1.957, 22.418], [-8.673, 0.683, 20.832], [-6.828, 0.37, 26.998], [-8.735, 3.158, 20.81], [-6.83, 3.483, 26.994], [-8.704, 1.923, 24.398], [-6.844, 4.656, 23.396], [-4.949, -0.802, 25.366], [-3.065, 1.992, 22.362], [-4.934, 0.697, 20.823], [-3.068, 0.379, 26.994], [-4.981, 3.243, 20.786], [-3.069, 3.48, 26.977], [-4.928, 1.934, 24.379], [-3.081, 4.663, 23.376], [-1.196, -0.799, 25.362], [0.691, 1.977, 22.333], [-1.204, 0.594, 20.9], [0.69, 0.387, 26.982], [-1.194, 3.387, 20.798], [0.692, 3.468, 26.968], [-1.179, 1.939, 24.346], [0.692, 4.648, 23.381], [-1.219, 0.569, 18.109], [-4.235, 0.85, 17.878], [-2.105, -2.263, 17.707], [-7.65, 0.543, 17.964], [-5.32, -2.004, 17.923], [-6.512, -4.888, 17.768], [-10.873, 0.321, 17.897], [-8.584, -2.336, 18.076], [-8.082, -7.514, 17.95], [-12.125, -2.455, 17.999], [-9.99, -4.979, 17.788], [-9.468, -10.144, 18.124], [-13.855, -4.972, 17.811], [-11.832, -7.423, 17.844], [-17.482, -7.625, 17.738], [-12.534, -9.618, 15.019], [-4.51, 2.369, 15.019], [-3.507, -0.9, 15.019], [-7.77, 3.458, 15.019], [-6.767, 0.189, 15.019], [-5.764, -3.08, 15.019], [-10.027, 1.279, 15.019], [-9.024, -1.99, 15.019], [-8.021, -5.259, 15.019], [-12.283, -0.9, 15.019], [-11.28, -4.169, 15.019], [-10.277, -7.438, 15.019], [-14.54, -3.08, 15.019], [-13.537, -6.349, 15.019], [-16.796, -5.259, 15.019], [-13.785, -8.339, 12.393], [-5.761, 3.648, 12.393], [-4.758, 0.379, 12.393], [-1.499, -0.711, 12.393], [-8.018, 1.468, 12.393], [-7.015, -1.801, 12.393], [-3.755, -2.89, 12.393], [-10.274, -0.711, 12.393], [-9.272, -3.98, 12.393], [-6.012, -5.07, 12.393], [-12.531, -2.89, 12.393], [-11.528, -6.159, 12.393], [-8.268, -7.249, 12.393], [-14.788, -5.07, 12.393], [-10.525, -9.428, 12.393], [-15.036, -7.06, 9.788], [-7.012, 4.926, 9.788], [-6.009, 1.658, 9.788], [-2.749, 0.568, 9.788], [-9.268, 2.747, 9.788], [-8.266, -0.522, 9.788], [-5.006, -1.611, 9.788], [-11.525, 0.568, 9.788], [-10.522, -2.701, 9.788], [-7.263, -3.791, 9.788], [-13.782, -1.611, 9.788], [-12.779, -4.88, 9.788], [-9.519, -5.97, 9.788], [-16.038, -3.791, 9.788], [-11.776, -8.149, 9.788], [-16.286, -5.781, 7.145], [-12.024, -10.139, 7.145], [-7.26, 2.936, 7.145], [-4.0, 1.847, 7.145], [-2.997, -1.422, 7.145], [-9.516, 0.757, 7.145], [-6.257, -0.332, 7.145], [-5.254, -3.601, 7.145], [-11.773, -1.422, 7.145], [-8.513, -2.512, 7.145], [-7.51, -5.781, 7.145], [-14.03, -3.601, 7.145], [-10.77, -4.691, 7.145], [-9.767, -7.96, 7.145], [-13.027, -6.87, 7.145]]}}], "notes_on_the_results": {"notes": ["in the first cell, the contact's top atoms have rearranged, by up to 1.42 Å over the learned potential's relaxation and DFT's, while the slab's underside was held flat, so the barriers and the step in the vacuum level include any change that this makes in the contact", "in the first cell, the learned potential slid the contact's top layer out of its crystal's stacking, and DFT left it 0.9 Å out without trying the crystal's own, so the barriers and the step in the vacuum level include any change that this makes in the contact", "in the second cell, the contact's top atoms have rearranged, by up to 1.42 Å over the learned potential's relaxation and DFT's, while the slab's underside was held flat, so the barriers and the step in the vacuum level include any change that this makes in the contact", "in the second cell, the learned potential slid the contact's top layer out of its crystal's stacking, and DFT left it 0.9 Å out without trying the crystal's own, so the barriers and the step in the vacuum level include any change that this makes in the contact", "in the slab's own method the sheet's conduction edge lies at +0.10 eV from the Fermi level, so with 0.1 eV of smearing electrons enter that band and hold the Fermi level there; the electron barrier uses HSE06's edge with its spin–orbit shift, which lies at +0.26 eV from that one", "a bond in the sheet has changed by over 10%, so the barriers only say where the free sheet's edges would lie"]}, "run_times": ["starting structure from the learned potential PET-MAD, 2 runs (116 to 131 atoms): 139 to 191 s each on 16 vCPUs (AMD EPYC).", "r²SCAN+rVV10 relaxation in our DFT code, 2 runs (116 to 131 atoms): 1,133 to 1,667 s each on 60 vCPUs (Intel Xeon).", "r²SCAN+rVV10 single point in our DFT code, 2 runs (116 to 131 atoms): 293 to 322 s each on 60 vCPUs (AMD EPYC, Intel Xeon).", "r²SCAN+rVV10 single points on the whole and its two parts in our DFT code, 2 runs (116 to 131 atoms): 231 to 539 s each on 60 vCPUs (AMD EPYC, Intel Xeon)."]}